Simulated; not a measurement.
{"formula": "YScSb", "space_group": "P4/nmm", "property": "phonon-limited electrical resistivity", "method": {"name": "An attempt at harmonic phonons and their coupling to each spin's electrons by linear response in PBEsol, without spin–orbit coupling, and then at the Boltzmann equation with the spins held as they came out, whose result our own script scales to the converged plasma energies", "program": "dft"}, "notes": ["Y and Sc are ordered here on sites with like surroundings, over which a real sample may mix them at random. The resistivity is the ordered model's. Scattering by disorder is left out, and can far outweigh the phonons', so the disordered alloy's may be many times higher.", "Magnons and disorder of the spins are left out. They add to the resistivity and mix the two spins' currents, the more so the nearer the ordering temperature is, which isn't calculated here.", "These numbers are for spins that are held in order, which can itself make directions differ. If the real crystal orders only below 300 K, or not at all, then at 300 K its current isn't polarised, and any disordered moments may scatter more than the phonons do.", "It's in PBEsol since the DFT code's linear response in r²SCAN doesn't take magnets."], "caution": "Some of these results are doubtful; see the notes after them.", "values": {"resistivity_300K_microohm_cm": null}, "structure": {"origin_choice": 2, "cell": {"a": 4.34, "c": 8.186}, "sites": [["Y", "2c", 0.25, 0.25, 0.3499], ["Sc", "2a", 0.75, 0.25, 0], ["Sb", "2c", 0.25, 0.25, 0.7356]], "relaxed_in": "r²SCAN", "starting_structure": "a calculated one from the Materials Cloud three-dimensional crystals database, as copied in the data set Massive Atomic Diversity"}, "ground_state": {"method": "r²SCAN", "program": "dft", "energy_above_hull_meV_per_atom": 0, "magnetic_order": "ferromagnetic", "kind_of_order_is_decided_in_this_method": false}, "notes_on_the_results": {"notes": ["No value is given. PBEsol loses or turns 58% of its moments, so the response would be of another state than the ground state's. Either state may be the real one.", "Its moments change by 66% with the smearing and k-points of the linear response, so they are too fragile for it. The run's numbers follow all the same. They may be far off.", "The DFT code relaxed the crystal again in PBEsol, starting from the ground state's magnetic order, where its volume is 3.7% smaller. The moments within its atoms' spheres are 60% below the ground state's, and its net moment is 0.16 μB per formula unit, against the ground state's 0.35. Linear response gave its harmonic phonons and their coupling to each spin's electrons, on a mesh that stands for a supercell 12 Å wide.", "With the spins held as they came out, the Boltzmann equation gives a perfect crystal 46.1 μΩ cm from phonons at 300 K, as the inverse of its mean conductivity. It is 33.9 in the plane of a and b, and 168 along c. The mean free path, weighted by the current, is 4.67 nm.", "Carriers, in PBEsol: those of one spin have a plasma energy of 1.99 eV and 0.48 states per eV per atom, with λ = 0.31 and λ_tr = 0.33. Those of the other have a plasma energy of 1.96 eV and 0.45 states per eV per atom, with λ = 0.30 and λ_tr = 0.33. λ_tr counts each collision by how much it turns the current.", "By Ziman's formula, each spin's conductivity goes as its plasma energy squared over λ_tr. If only phonons scatter, and no collision flips a spin, the current's spin polarisation is then 1% in size, and has no sign, since neither spin is clearly the majority.", "By Drude's formula, the resistivity is scaled from the plasma energies on the Fermi surface's mesh to the converged ones. On half as many points along each axis of that mesh, it differs by up to 8%. For a spin that carries much of the current, the density of states on the mesh for the Fermi surface is 4% above the converged one, so λ is probably about as much too high. The phonons' own mesh wasn't refined. At q = (0, 0, 0.5), q = (0.5, 0, 0.5) and q = (0.5, 0.5, 0.5) in the reciprocal axes of the cell that is given, where a distortion would double the primitive cell, the phonons are merely interpolated, so an instability there could be missed.", "The remaining notes are on the crystal's structure and ground state.", "Learned potentials relaxed some other structures of this formula and put them higher, and DFT didn't calculate them, so one may still be lower.", "The magnetic order is undecided, since the lowest states are too close to rank with confidence. DFT often gives a metal weak moments that the real one lacks, so this one's may not be real."], "on_the_method": {"known_error": "It leaves out magnons and disorder of the spins, and in our tests it gave 0.24 to 0.79 times the measured resistivities of seven magnets that are ordered at 300 K, and Fe's current a polarisation of 21%, against 77% measured in a film (arXiv:2412.20531). Those runs had passed the checks that this one failed."}}, "run_times": {"this_property": ["PBEsol single point, 2 runs (6 atoms, spin-polarised): 8 s (64 k-points) and 18 s (576 k-points) on 4 vCPUs (AMD EPYC).", "PBEsol relaxation (6 atoms, 294 k-points, spin-polarised, 5 steps): 21 s on 4 vCPUs (AMD EPYC).", "PBEsol DFPT electron–phonon coupling with its ground state and Boltzmann resistivity (6 atoms, 216 k-points, 8-point q-mesh, 8,000-point fine k- and q-mesh, spin-polarised): 9.0 min on 60 vCPUs (Intel Xeon).", "Together these used 9.1 vCPU-hours."]}}